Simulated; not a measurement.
{"formula": "Li3PaPu2Te6", "space_group": "C2/m", "property": "plasma frequency and Fermi velocity", "method": {"name": "r²SCAN+rVV10", "program": "The DFT code and BoltzTraP2 26.3.1", "known_error": "In our tests on 28 metals, its plasma frequencies missed the measured ones by 13% in the median and were mostly too high, most of all in the magnets Fe and FeSn, at 1.7 and 2.6 times the measured."}, "notes": ["BoltzTraP2 interpolated the bands from 464 irreducible k-points. The sums over the Fermi surface are at 300 K, without spin–orbit coupling. The plasma frequency is Drude's, unscreened. All electrons are taken to have one mean free path λ, which isn't calculated. Correlations that make electrons heavier are left out.", "In reality an actinide's 5f bands are much changed by spin–orbit coupling and by correlation, which are left out, so these figures are only a rough guide wherever those bands reach the Fermi level.", "These are the figures of the magnetic order that is given, and can change much with that order.", "The remaining notes are on the crystal's structure and ground state.", "Few compounds of Pa have been made, so a missing competing phase is likelier than usual.", "A partly filled 5f shell has several states in r²SCAN, and a calculation can end in one that is up to 0.1 eV per atom above the lowest, with another gap and another ranking of the magnetic orders. In our tests, r²SCAN's volumes for metals with moments on uranium, plutonium or americium ran from 6% too small to 15% too large.", "r²SCAN+rVV10 can give a metal moments that are too large, or that the real one lacks, and can choose the wrong order."], "caution": "The crystal's structure or ground state is in some doubt; see the notes after the results.", "structure": {"cell": {"a": 7.681, "b": 13.265, "c": 7.461, "beta": 109.99}, "sites": [["Li", "2a", 0, 0, 0], ["Li", "4g", 0, 0.3343, 0], ["Pa", "2d", 0, 0.5, 0.5], ["Pu", "4h", 0, 0.1659, 0.5], ["Te", "4i", 0.2607, 0, 0.7591], ["Te", "8j", 0.2502, 0.3366, 0.7602]], "relaxed_in": "r²SCAN+rVV10", "starting_structure": "a calculated one from the Alexandria database"}, "values": {"plasma_frequency_eV": 0.45, "rms_fermi_velocity_1e5_m_per_s": 0.47, "resistivity_times_mean_free_path_1e-16_ohm_m2": 138, "lowest_plasma_frequency_eV": 0.35, "highest_plasma_frequency_eV": 0.52, "resistivity_times_mean_free_path_along_best_axis_1e-16_ohm_m2": 99.6, "resistivity_times_mean_free_path_along_worst_axis_1e-16_ohm_m2": 227, "spin_polarisation_of_current_percent": 100}, "ground_state": {"method": "r²SCAN+rVV10", "program": "dft", "energy_above_hull_meV_per_atom": 25, "magnetic_order": "ferromagnetic"}, "notes_on_the_results": {"notes": ["The plasma frequency is 0.52 eV at 9° from a, 0.46 along b and 0.35 at 9° from the normal to the ab plane, with a root mean square of 0.45.", "The resistivity times λ is 99.6 × 10⁻¹⁶ Ω m² along a, 137 along b and 227 normal to the ab plane, with a harmonic mean of 138.", "The mean plasma frequency is 0.45 eV for the majority spin and 0.00 eV for the minority spin, which add in squares. In these sums the two spins have 1.02 and 0.00 states per eV and atom. With one relaxation time, the current's spin polarisation is 100%, in favour of the majority spin.", "The remaining notes are on the crystal's structure and ground state.", "The ground state's moments on protactinium and plutonium are the spins alone, without the orbital moments that spin–orbit coupling brings. The real moments on protactinium and plutonium, and their order, may be quite different, and in many such metals they vanish.", "The ground state's Fermi level lies less than 0.1 eV above a gap of about 0.3 eV, with 1 electron between them for every 12 atoms. DFT can miss strong correlation in the 5f bands of protactinium and plutonium, so the real states at the Fermi level may be quite different."]}, "run_times": {"this_property": ["r²SCAN+rVV10 single point with band energies, 5 runs (12 atoms, 288 k-points, spin-polarised): from 26 min (bands at 76 k-points) to 34 min (bands at 320 k-points) on 16 vCPUs (Intel Xeon), summing to 2.4 h.", "BoltzTraP2, band interpolation and Boltzmann transport, 3 runs (12 atoms, 11 bands): from 4 s (76 irreducible k-points) to 5 s (183 irreducible k-points) on 4 vCPUs, summing to 13 s.", "Together these used 39 vCPU-hours."]}}